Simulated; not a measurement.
{"formula": "YPd8Cu4", "space_group": "I4/mmm", "property": "relaxed structure and formation energy", "method": {"name": "r²SCAN", "program": "dft", "known_error": "On alloys and other crystals with few anions or none in our tests, it missed measured formation enthalpies by 0.05 eV per atom and volumes by 1.5% on average. Its competing phases and elements may have used any of our builds. Put on one zero, their energies agreed within 0.13 meV per atom in nine of ten, but about one magnetic run in fifty ended in another state."}, "notes": ["A learned potential took the relaxation's first steps, and DFT finished it. No distortion of lower symmetry was looked for, except any that an order of spins or orbitals brings, so the crystal may be unstable against one.", "The hull is built from a list of measured and predicted phases of these elements, in the same method. Most of those were relaxed by a learned potential and then loosely by DFT, which in a few left the potential's cell as it was.", "In our tests the cohesive energies of 22 transition metals missed by 0.4 eV per atom on average, and a compound carries its elements' errors in proportion.", "The states at the Fermi level are averaged over about 0.1 eV.", "A label such as Pd1 counts that element's sites, in the structure's order.", "The formation energy is relative to hcp Y (ferromagnetic in r²SCAN, unlike the real metal; the moments lower that metal by about 40 meV per Y atom), fcc Pd (ferromagnetic in r²SCAN, unlike the real metal; the moments lower that metal by about 10 meV per Pd atom) and fcc Cu.", "Our list of phases has no other structure of this formula, so none was compared."], "values": {"formation_energy_eV_per_atom": -0.335, "energy_above_hull_meV_per_atom": 13, "cohesive_energy_eV_per_atom": 4.37, "band_gap_eV": 0.0, "states_at_fermi_level_per_eV_per_atom": 0.41, "unenhanced_sommerfeld_coefficient_mJ_per_K2_per_mol_of_atoms": 0.97, "density_g_per_cm3": 10.26, "volume_Å3_per_atom": 14.87, "magnetic_order": "none", "dimensions_of_bonding": 3, "is_polar": false, "nearest_neighbours_Å": {"Cu–Cu": 2.48, "Pd–Cu": 2.55, "Y–Pd": 3.06}, "neighbours": {"Y": "12 Pd (4 at 3.06 and 8 at 3.13 Å) and 8 Cu at 3.36 Å", "Pd1": "4 Cu at 2.67 Å, 9 Pd at 2.71 to 3.13 Å and 1 Y at 3.06 Å", "Pd2": "4 Cu at 2.55 Å, 6 Pd (2 at 2.72, 2 at 2.73 and 2 at 2.84 Å) and 2 Y at 3.13 Å [distorted icosahedron]", "Cu": "2 Cu at 2.48 Å, 8 Pd (4 at 2.55 and 4 at 2.67 Å) and 2 Y at 3.36 Å [icosahedron]"}, "lowest_mixture_of_other_formulas": [{"formula": "PdCu", "space_group": "Pm-3m", "share_of_atoms": 0.615, "formation_energy_eV_per_atom": -0.124, "structure_is_from": "the Materials Project"}, {"formula": "YPd3", "space_group": "Pm-3m", "share_of_atoms": 0.231, "formation_energy_eV_per_atom": -0.883, "structure_is_from": "the Materials Project"}, {"formula": "YPd7", "space_group": "Fm-3m", "share_of_atoms": 0.154, "formation_energy_eV_per_atom": -0.448, "structure_is_by_analogy": true}], "energy_above_that_mixture_meV_per_atom": 13}, "structure": {"cell": {"a": 8.835, "c": 4.954}, "sites": [["Y", "2a", 0, 0, 0], ["Pd", "8i", 0.3468, 0, 0], ["Pd", "8j", 0.2825, 0.5, 0], ["Cu", "8f", 0.25, 0.25, 0.25]], "relaxed_in": "r²SCAN", "before_relaxation": {"source": "a calculated one from the Alexandria database", "space_group": "I4/mmm", "cell": {"a": 8.945, "c": 5.006}, "sites": [["Y", "2a", 0, 0, 0], ["Pd", "8i", 0.3473, 0, 0], ["Pd", "8j", 0.2831, 0.5, 0], ["Cu", "8f", 0.25, 0.25, 0.25]]}}, "notes_on_the_results": {"notes": ["The relaxed crystal is itself among the listed phases, one from Alexandria.", "No lower state came from starting with parallel spins."]}, "run_times": {"relaxation_and_ground_state": ["The learned potential PET-MAD, first guess at the structure, which DFT may not use (13 atoms): 13 s on 4 vCPUs (AMD EPYC).", "r²SCAN single point, 5 runs (13 atoms): from 11 s (160 k-points, light settings) to 21 s (500 k-points) on 4 vCPUs (AMD EPYC), summing to 82 s.", "r²SCAN relaxation, 2 runs (13 atoms): 11 s (180 k-points, 5 steps) and 15 s (500 k-points, 4 steps) on 16 vCPUs (AMD EPYC).", "r²SCAN single point with band energies (13 atoms, 256 k-points, bands at 140 k-points): 14 s on 16 vCPUs (AMD EPYC).", "Together these used 17 vCPU-minutes."]}}